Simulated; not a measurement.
{"subject": "A step of wet etching: the Sn–O bond of Sn(OH)₃–OSn(OH)₃, attacked in water by NH₃, with 3 further water molecules", "context": "The cluster is a free molecule that stands for one site of SnO₂, with no lattice to hold it. A metal starts with at most four neighbours here, fewer than it has in many solids, and so may react far more easily than its film. Its levels include its uptake of water, which is taken to be fast, so they aren't like for like with a nonmetal's. It can take up only the case's own few waters, which it shares with any second metal, so it may still have too few. The etchant is met in ammonia and the SC-1 clean. Clusters and etchants are crossed systematically, so this needn't be a workable etch, and one step's rate isn't a film's etch rate.", "cluster_smiles": "[OH][Sn]([OH])([OH])[O:2][Sn:1]([OH])([OH])[OH]", "etchant_smiles": "[NH3:3]", "numbered_atoms": "1 is the centre, 2 leaves it, and 3 or an atom like it attacks. Protons on N, O, S and halogens are free to move, so the names are of the starting forms.", "total_charge": 0, "method": {"search": "A learned potential (OrbMol-v2), with a correction for the solvent that we fitted to DFT, searched at random for the complexes, intermediates and saddles, with protons passing directly or by way of the other molecules. It kept only paths on which the named etchant breaks the named bond, though a water may bind the centre too, and which leave the cluster's other bonds whole. So an attack by another of the molecules, on another bond or on a capping group may be faster. It also left out structures with a further bridge to a metal, which can be much lower. Most of that search ran on a quicker network that we taught to copy the potential, which then refined the lowest. A second search tried more of the waters on each metal, and other ways of sharing them and their protons, at the minima and saddles of the likelier paths, and a third did so again at those that then seemed to decide the barrier. DFT converged those that seemed clearly lower, and ωB97M-V chose among them. B3LYP-D4 binds each of a metal's ligands about 10 kJ/mol more weakly than ωB97M-V. That, and its liking for H₃O⁺, were then allowed for in choosing those forms, the paths and the side wells. All structures are closed shells, so no path by way of radicals, or of the solid's own electrons and holes, was searched.", "structures_and_vibrations": "B3LYP-D4 in PySCF, in a C-PCM continuum of water with SMD's radii (but at least 2 Å for metals), then converged the lowest candidates, followed each saddle downhill to both its ends by relaxations in short steps, and gave the vibrations, by differences of its forces. Its basis is def2-SVP on H to F, and def2-TZVP on heavier atoms without the main groups' f functions, with diffuse functions on N, chalcogens and halogens. Every structure, vibration and energy here is from DFT or beyond. ", "energies": "Final energies are single points by PySCF, in the def2-TZVPD basis with density fitting, in SMD's continuum of water at 25 °C, with SMD18's radii for Br and I and at least 2 Å for each metal. Elements past Kr have def2's scalar-relativistic core potentials, and there is no other relativity, no spin–orbit coupling and no counterpoise correction. The second continuum is C-PCM, with 1.2 times the van der Waals radii (1.32 Å for H, and at least 2.4 Å for metals) and no surface tensions. The values in a vacuum are on the same structures. There most ions with two or more negative charges don't bind their last electrons, which only the basis holds in. CCSD(T) is a composite estimate of its basis limit in a vacuum, with ωB97M-V's solvation energy added: Hartree–Fock in quadruple zeta, MP2's correlation extrapolated from triple and quadruple zeta (both by PySCF), and Psi4's DLPNO-CCSD(T) less its local MP2 in triple zeta, with its normal cut-offs, but for a tight one on pairs and looser ones on triples. The bases are jun-cc-pV(n+d)Z for H, B to F and Al to Cl, cc-pwCVnZ for the d block, and aug-cc-pwCVnZ less its highest diffuse shell for the heavier p block, with core potentials from Cu on. The d block's outer cores and the heavier p block's d shells are correlated, and other cores are frozen. On 14 small reactions of ours, the local approximation was 0.014 eV (0.6% of their mean size) from canonical CCSD(T) on average, and at most 0.04 eV (3%), and bound every complex a little too weakly.", "charges_and_bond_orders": "Charges, Wiberg's bond orders (both in intrinsic atomic orbitals) and frontier levels are ωB97M-V's in SMD. Atoms are numbered by their lines in that point's own structure, and angles are in degrees.", "free_energies": "A free energy adds to each method's energy the zero-point and thermal terms of a rigid rotor and harmonic oscillator, with Grimme's free-rotor entropy for soft modes, at 1 mol/L. Each state is the lowest arrangement that was found for it, with no symmetry number or entropy of conformers, so values are for one bond. Changes of conformer and of hydrogen bonds, the moves of protons away from an intermediate's centre or within the reactants' and products' complexes, and a metal's uptake of water are all taken to be fast.", "barriers_and_rates": "The barrier is the largest rise in free energy along the path, from the separate reactants, their complex, or any intermediate that is reached before that rise's top. B3LYP-D4, with estimated thermal terms, judges which minima off the path are so reached. But where such a minimum seemed deep enough to raise the barrier, and its way in lay within about 30 kJ/mol of that top, ωB97M-V at 25 °C settles it for all methods. Every method's barrier is along the path that is lowest by ωB97M-V, which needn't be its own lowest. Rates are Eyring's, with no tunnelling or recrossing. The continuum is that of pure water at 25 °C at every temperature, which is a rough stand-in for a hot or concentrated bath, and its own entropy is counted in the energy. Bringing molecules together costs a gas's entropy here, so a barrier from the separate reactants probably grows too fast with temperature, by roughly 15 kJ/mol in 100 K, and these rates give no reliable activation energy."}, "known_errors": "These calculations missed their check against measurements, in every method. On 31 measured rates of molecules in water, ωB97M-V's barriers are 13 kJ/mol (17%) off on average, which is over a hundredfold in rate. It orders 49 of 53 clearly different pairs of molecules' rates rightly, but its differences are about as far off as the measured ones are large. Against 19 etch rates of Si, Ge and their compounds, each taken as one site's barrier, it's 27 kJ/mol (30%) off, and orders only 16 of 21 clear pairs rightly, so it doesn't predict selectivities. Its 22 activation energies are 30 kJ/mol (51%) too low on average. No molecule tested an oxidation, fluoride's attack on Si, or any bond of Si or Ge but Si–O, and nothing tested HfO₂, ZrO₂, a low-k film or any III–V compound but AlN. For metals, ωB97M-V's barriers are 15 kJ/mol (29%) too low on average for eight exchanges on dissolved Al and Ga. Against nine etch rates of metals' oxides they are 44 (54%) too low, and order only 8 of 14 clear pairs rightly. In our own tests, three new searches in place of the one, with an earlier and less thorough way of following them up, moved 102 barriers by 4 kJ/mol (6%) on average, 13 of them by over 10, and by at most 26. Converging and vibrating the structures again in a triple-zeta basis on every atom moved 21 smaller cases' barriers by 1.2 kJ/mol (1.4%) on average, and by at most 4. The forces leave out the grid's response. Adding it, on a finer grid, moved 34 structures' free energies by 0.3 kJ/mol on average (0.4% of a typical barrier), and by at most 3.", "separate_reactants": {"about": "The zero of every level is the cluster alone at 1 mol/L, and the etchant together with its waters at 1 mol/L, each in the continuum. Its metal has taken up no more water there, so the other levels include any that it then binds.", "cluster": {"centre": "Sn6", "centre's_charge": 2.04, "centre's_neighbours": [{"atoms": "Sn6–O5", "group": "O(Sn), which leaves", "length_ang": 1.967, "bond_order": 0.71, "charge": -1.03, "hydrogen_bonds_accepted": 0}, {"atoms": "Sn6–O7", "group": "OH", "length_ang": 1.975, "bond_order": 0.72, "charge": -0.91, "hydrogen_bonds_accepted": 0, "angle_from_the_leaving_atom": 105}, {"atoms": "Sn6–O8", "group": "OH", "length_ang": 1.995, "bond_order": 0.66, "charge": -0.9, "hydrogen_bonds_accepted": 1, "angle_from_the_leaving_atom": 103}, {"atoms": "Sn6–O9", "group": "OH", "length_ang": 1.979, "bond_order": 0.71, "charge": -0.91, "hydrogen_bonds_accepted": 0, "angle_from_the_leaving_atom": 114}], "highest_filled_eV": -11.376, "lowest_empty_eV": -0.592}, "etchant_with_its_waters": {"molecules": "NH₃ + 3 H₂O", "highest_filled_eV": -10.594, "imaginary_modes_counted_as_real_per_cm": ["14i"]}}, "mechanism": "binding first: the metal takes a new group, beside its waters or in place of one, and the bond breaks afterwards", "lowest_path_found": [{"point": "the reactants' complex", "molecules": "Sn₂H₁₁O₁₀⁻ + NH₄⁺", "free_energy_at_25_C_kJ_per_mol": {"ωB97M-V": -95.4, "PBE0-D3(BJ)": -81.0, "r²SCAN-D4": -107.1, "LC-ωPBE-D3(BJ)": -92.3, "ωB97M-V in C-PCM": -105.4}, "energy_without_thermal_terms_by_ωB97M-V_kJ_per_mol": -185.0, "centre": "Sn6", "centre's_charge": 1.94, "centre's_neighbours": [{"atoms": "Sn6–O5", "group": "OH(Sn), which leaves", "length_ang": 2.142, "bond_order": 0.39, "charge": -0.86, "hydrogen_bonds_accepted": 0}, {"atoms": "Sn6–O7", "group": "OH", "length_ang": 2.039, "bond_order": 0.58, "charge": -0.98, "hydrogen_bonds_accepted": 0, "angle_from_the_leaving_atom": 93}, {"atoms": "Sn6–O8", "group": "OH", "length_ang": 2.044, "bond_order": 0.58, "charge": -0.98, "hydrogen_bonds_accepted": 0, "angle_from_the_leaving_atom": 167}, {"atoms": "Sn6–O9", "group": "OH", "length_ang": 2.054, "bond_order": 0.54, "charge": -0.92, "hydrogen_bonds_accepted": 1, "angle_from_the_leaving_atom": 84}, {"atoms": "Sn6–O11", "group": "OH₂", "length_ang": 2.276, "bond_order": 0.29, "charge": -0.73, "hydrogen_bonds_accepted": 0, "angle_from_the_leaving_atom": 85}, {"atoms": "Sn6–O12", "group": "OH", "length_ang": 2.053, "bond_order": 0.54, "charge": -0.92, "hydrogen_bonds_accepted": 1, "angle_from_the_leaving_atom": 83}]}, {"point": "saddle 1", "what": "Between the two ends of its descents, Sn6–N10 forms.", "unstable_mode_per_cm": "142i", "that_mode_mostly_changes": ["Sn6–N10"], "free_energy_at_25_C_kJ_per_mol": {"ωB97M-V": -55.8, "PBE0-D3(BJ)": -38.0, "r²SCAN-D4": -65.7, "LC-ωPBE-D3(BJ)": -49.1, "ωB97M-V in C-PCM": -68.1}, "energy_without_thermal_terms_by_ωB97M-V_kJ_per_mol": -137.2, "centre": "Sn6", "centre's_charge": 1.96, "centre's_neighbours": [{"atoms": "Sn6–O5", "group": "OH(Sn), which leaves", "length_ang": 2.13, "bond_order": 0.41, "charge": -0.86, "hydrogen_bonds_accepted": 0}, {"atoms": "Sn6–O7", "group": "OH", "length_ang": 2.036, "bond_order": 0.56, "charge": -0.88, "hydrogen_bonds_accepted": 1, "angle_from_the_leaving_atom": 85}, {"atoms": "Sn6–O8", "group": "OH", "length_ang": 2.025, "bond_order": 0.63, "charge": -0.95, "hydrogen_bonds_accepted": 0, "angle_from_the_leaving_atom": 169}, {"atoms": "Sn6–O9", "group": "OH", "length_ang": 2.03, "bond_order": 0.56, "charge": -0.88, "hydrogen_bonds_accepted": 1, "angle_from_the_leaving_atom": 88}, {"atoms": "Sn6–N10", "group": "NH₃", "length_ang": 3.057, "bond_order": 0.08, "charge": -0.84, "hydrogen_bonds_accepted": 1, "angle_from_the_leaving_atom": 63}, {"atoms": "Sn6–O12", "group": "OH", "length_ang": 2.01, "bond_order": 0.65, "charge": -0.94, "hydrogen_bonds_accepted": 0, "angle_from_the_leaving_atom": 90}]}, {"point": "intermediate 1", "what": "an intermediate with the bond whole, and a new group other than water on the metal", "molecules": "Sn₂H₁₅NO₁₀", "free_energy_at_25_C_kJ_per_mol": {"ωB97M-V": -124.7, "PBE0-D3(BJ)": -106.9, "r²SCAN-D4": -137.0, "LC-ωPBE-D3(BJ)": -122.2, "ωB97M-V in C-PCM": -136.9}, "energy_without_thermal_terms_by_ωB97M-V_kJ_per_mol": -203.6, "centre": "Sn6", "centre's_charge": 1.94, "centre's_neighbours": [{"atoms": "Sn6–O5", "group": "OH(Sn), which leaves", "length_ang": 2.167, "bond_order": 0.37, "charge": -0.86, "hydrogen_bonds_accepted": 0}, {"atoms": "Sn6–O7", "group": "OH", "length_ang": 2.041, "bond_order": 0.58, "charge": -0.97, "hydrogen_bonds_accepted": 0, "angle_from_the_leaving_atom": 88}, {"atoms": "Sn6–O8", "group": "OH", "length_ang": 2.042, "bond_order": 0.58, "charge": -0.98, "hydrogen_bonds_accepted": 0, "angle_from_the_leaving_atom": 173}, {"atoms": "Sn6–O9", "group": "OH", "length_ang": 2.08, "bond_order": 0.5, "charge": -0.88, "hydrogen_bonds_accepted": 1, "angle_from_the_leaving_atom": 87}, {"atoms": "Sn6–N10", "group": "NH₃", "length_ang": 2.237, "bond_order": 0.39, "charge": -0.78, "hydrogen_bonds_accepted": 0, "angle_from_the_leaving_atom": 85}, {"atoms": "Sn6–O12", "group": "OH", "length_ang": 2.077, "bond_order": 0.49, "charge": -0.88, "hydrogen_bonds_accepted": 1, "angle_from_the_leaving_atom": 84}], "imaginary_modes_counted_as_real_per_cm": ["13i"]}, {"point": "saddle 2", "what": "Between the two ends of its descents, Sn6–O5 breaks.", "unstable_mode_per_cm": "47i", "that_mode_mostly_changes": ["O5–Sn6"], "free_energy_at_25_C_kJ_per_mol": {"ωB97M-V": -69.1, "PBE0-D3(BJ)": -54.3, "r²SCAN-D4": -78.7, "LC-ωPBE-D3(BJ)": -65.5, "ωB97M-V in C-PCM": -80.4}, "energy_without_thermal_terms_by_ωB97M-V_kJ_per_mol": -153.1, "centre": "Sn6", "centre's_charge": 1.96, "centre's_neighbours": [{"atoms": "Sn6–O5", "group": "OH(Sn), which leaves", "length_ang": 3.181, "bond_order": 0.04, "charge": -0.91, "hydrogen_bonds_accepted": 1}, {"atoms": "Sn6–O7", "group": "OH", "length_ang": 2.002, "bond_order": 0.67, "charge": -0.94, "hydrogen_bonds_accepted": 0, "angle_from_the_leaving_atom": 171}, {"atoms": "Sn6–O8", "group": "OH", "length_ang": 1.995, "bond_order": 0.66, "charge": -0.97, "hydrogen_bonds_accepted": 0, "angle_from_the_leaving_atom": 57}, {"atoms": "Sn6–O9", "group": "OH", "length_ang": 2.027, "bond_order": 0.58, "charge": -0.88, "hydrogen_bonds_accepted": 1, "angle_from_the_leaving_atom": 74}, {"atoms": "Sn6–N10", "group": "NH₃", "length_ang": 2.25, "bond_order": 0.4, "charge": -0.79, "hydrogen_bonds_accepted": 0, "angle_from_the_leaving_atom": 93}, {"atoms": "Sn6–O12", "group": "OH", "length_ang": 2.062, "bond_order": 0.53, "charge": -0.88, "hydrogen_bonds_accepted": 1, "angle_from_the_leaving_atom": 85}]}, {"point": "the products' complex", "molecules": "SnH₁₀NO₅⁺ + SnH₅O₅⁻", "free_energy_at_25_C_kJ_per_mol": {"ωB97M-V": -73.1, "PBE0-D3(BJ)": -62.5, "r²SCAN-D4": -85.7, "LC-ωPBE-D3(BJ)": -72.1, "ωB97M-V in C-PCM": -77.3}, "energy_without_thermal_terms_by_ωB97M-V_kJ_per_mol": -157.3, "centre": "Sn6", "centre's_charge": 1.95, "centre's_neighbours": [{"atoms": "Sn6–O5", "group": "OH(Sn), which leaves", "length_ang": 4.114, "bond_order": 0, "charge": -0.88, "hydrogen_bonds_accepted": 1}, {"atoms": "Sn6–O7", "group": "OH", "length_ang": 2.028, "bond_order": 0.61, "charge": -0.96, "hydrogen_bonds_accepted": 0}, {"atoms": "Sn6–O8", "group": "OH", "length_ang": 2.035, "bond_order": 0.59, "charge": -0.97, "hydrogen_bonds_accepted": 0}, {"atoms": "Sn6–O9", "group": "OH₂", "length_ang": 2.211, "bond_order": 0.33, "charge": -0.73, "hydrogen_bonds_accepted": 0}, {"atoms": "Sn6–N10", "group": "NH₃", "length_ang": 2.198, "bond_order": 0.44, "charge": -0.78, "hydrogen_bonds_accepted": 0}, {"atoms": "Sn6–O11", "group": "OH₂", "length_ang": 2.188, "bond_order": 0.35, "charge": -0.74, "hydrogen_bonds_accepted": 0}, {"atoms": "Sn6–O12", "group": "OH", "length_ang": 2.031, "bond_order": 0.6, "charge": -0.97, "hydrogen_bonds_accepted": 0}]}], "barrier": {"at_25_C_kJ_per_mol": {"ωB97M-V": 55.6, "PBE0-D3(BJ)": 52.6, "r²SCAN-D4": 58.2, "LC-ωPBE-D3(BJ)": 56.7, "ωB97M-V in C-PCM": 59.5}, "range_over_the_methods_kJ_per_mol": 6.9, "that_range_as_percent_of_ωB97M-V's_barrier": 12, "by_ωB97M-V_it_runs": "from intermediate 1 to saddle 2", "its_parts_by_ωB97M-V_kJ_per_mol": {"energy_in_a_vacuum": 85.6, "the_continuum": -35.0, "zero_point_energy": 2.5, "thermal_enthalpy": -2.0, "minus_T_times_entropy": 4.6}, "the_same_rise_by_the_structures'_B3LYP-D4_kJ_per_mol": 53.7}, "rates": [{"celsius": 25, "barrier_by_ωB97M-V_kJ_per_mol": 55.6, "log10_of_the_rate_per_second_with_1_mol_per_L_of_etchant": {"ωB97M-V": 3.0, "PBE0-D3(BJ)": 3.6, "r²SCAN-D4": 2.6, "LC-ωPBE-D3(BJ)": 2.9, "ωB97M-V in C-PCM": 2.4}}, {"celsius": 80, "barrier_by_ωB97M-V_kJ_per_mol": 56.6, "log10_of_the_rate_per_second_with_1_mol_per_L_of_etchant": {"ωB97M-V": 4.5, "PBE0-D3(BJ)": 4.9, "r²SCAN-D4": 4.1, "LC-ωPBE-D3(BJ)": 4.3, "ωB97M-V in C-PCM": 3.9}}], "net_reaction": {"about": "That bond's reaction with the neutral reagent, between separate molecules in the continuum with no explicit water, each at 1 mol/L but for water, which is pure. Against eight measured equilibria, ωB97M-V's net reactions are 28 kJ/mol (109%) too favourable for the four in which HF replaces a borate's OH, and 6 (47%) off on average for the rest.", "smiles": "N + [OH][Sn]([OH])([OH])[O][Sn]([OH])([OH])[OH] >> [NH2][Sn]([OH])([OH])[OH] + [OH][Sn]([OH])([OH])[OH]", "free_energy_at_25_C_kJ_per_mol": {"ωB97M-V": 7.7, "PBE0-D3(BJ)": 7.1, "r²SCAN-D4": 12.5, "LC-ωPBE-D3(BJ)": 8.0, "CCSD(T)": 12.1, "ωB97M-V in C-PCM": 13.5}, "energy_without_thermal_terms_by_ωB97M-V_kJ_per_mol": 29.3}, "other_saddles_or_held_points": {"about": "These are the structures' own B3LYP-D4 energies, with no thermal terms, above the reactants' complex. None is on the paths above.", "list": [{"between": ["the products' complex", "an intermediate with the bond whole, and a new group other than water on the metal"], "is_a_saddle": true, "energy_kJ_per_mol": 48.4, "changing_bonds_ang": ["O–Sn 2.89"]}, {"between": ["intermediate 1", "an intermediate with the bond whole, and a new group other than water on the metal"], "is_a_saddle": true, "energy_kJ_per_mol": 54.0, "changing_bonds_ang": ["Sn–O 2.35", "O–H 1.24", "O–H 1.54", "O–H 1.03", "O–H 1.19"]}]}, "starts_in_the_search": 10534, "series": ["M(OH)₃–OM(OH)₃, in which what changes is the element M", "Sn(OH)₃ bound to a metal through O, in which what changes is the group that leaves", "Sn(OH)₃–OSn(OH)₃ with each etchant"], "structures_ang": {"the separate cluster": ["O -0.421 2.334 -2.634", "Sn 0.180 0.632 -1.827", "O -1.184 -0.805 -1.900", "O 1.748 0.266 -2.974", "O 0.705 0.895 0.064", "Sn 0.072 -0.106 1.635", "O -0.636 1.274 2.857", "O -1.339 -1.302 0.886", "O 1.493 -1.067 2.622", "H -1.204 2.687 -2.177", "H -1.347 -1.128 -0.982", "H 2.152 -0.593 -2.761", "H -0.697 0.946 3.771", "H -1.331 -2.187 1.290", "H 1.810 -1.846 2.132"], "the reactants' complex": ["O 3.334 -0.154 0.507", "Sn 1.844 1.185 0.440", "O 3.149 2.712 0.102", "O 0.899 2.076 1.947", "O 0.612 -0.547 0.731", "Sn -1.503 -0.858 0.864", "O -1.310 -2.372 2.216", "O -3.537 -0.817 0.662", "O -1.200 -2.136 -0.715", "N 0.628 -1.221 -2.508", "O -1.635 0.754 -0.737", "O -1.402 0.655 2.248", "O 0.856 1.330 -1.340", "H 1.084 -1.360 0.493", "H 2.712 3.571 0.215", "H 0.042 1.602 2.122", "H 4.188 0.289 0.383", "H -3.947 -1.316 1.386", "H -2.051 -2.411 -1.092", "H 1.494 -1.765 -2.445", "H 0.809 -0.238 -2.205", "H -0.108 -1.631 -1.860", "H -2.108 1.546 -0.431", "H 0.297 -1.233 -3.477", "H -0.731 1.071 -1.042", "H -2.230 1.160 2.268", "H -1.292 -2.013 3.117", "H 1.109 2.119 -1.847"], "saddle 1": ["O 1.436 -2.109 1.684", "Sn -0.161 -0.874 1.887", "O 0.513 0.378 3.329", "O -1.989 0.340 1.692", "O 0.575 0.403 0.362", "Sn -0.216 1.254 -1.423", "O -0.651 -0.672 -1.923", "O -0.747 1.815 -3.296", "O -1.792 1.902 -0.320", "N 2.464 -0.202 -1.638", "O -1.004 -2.045 0.206", "O 1.170 2.707 -1.324", "O -1.324 -1.978 3.120", "H 1.409 0.038 -0.020", "H 1.083 1.061 2.942", "H -2.008 0.977 0.889", "H 2.132 -1.850 2.308", "H -0.481 2.732 -3.468", "H -2.582 2.080 -0.855", "H -2.802 -0.192 1.653", "H 2.398 0.053 -2.626", "H 2.543 -1.222 -1.613", "H -1.936 -2.286 0.336", "H 3.358 0.172 -1.309", "H -0.941 -1.560 -0.693", "H 1.689 2.632 -0.508", "H -1.236 -0.725 -2.695", "H -0.898 -2.830 3.306"], "intermediate 1": ["O 1.506 2.382 1.893", "Sn 1.747 0.462 1.287", "O 1.438 -0.372 3.113", "O 1.890 -1.537 0.394", "O -0.317 0.268 0.809", "Sn -1.486 -0.502 -0.846", "O -2.766 -1.288 0.536", "O -2.518 -1.030 -2.528", "O -0.225 -2.155 -0.816", "N -2.677 1.379 -0.621", "O 1.939 1.089 -0.798", "O -0.201 0.646 -2.006", "O 3.773 0.535 1.284", "H -0.808 0.100 1.631", "H 1.512 -1.338 3.068", "H 1.049 -1.832 -0.154", "H 0.568 2.628 1.889", "H -3.192 -1.694 -2.314", "H -0.077 -2.505 -1.709", "H 2.669 -1.652 -0.175", "H -2.174 2.076 -0.064", "H -2.875 1.800 -1.534", "H 2.166 2.030 -0.879", "H -3.575 1.207 -0.160", "H 1.065 0.931 -1.361", "H -0.054 0.244 -2.876", "H -2.490 -2.187 0.773", "H 4.113 0.317 2.166"], "saddle 2": ["O 3.543 1.195 0.844", "Sn 1.535 1.489 1.068", "O 1.323 3.411 0.428", "O -0.656 1.424 1.520", "O 0.996 0.765 -0.765", "Sn -1.216 -1.513 -0.956", "O -2.397 -3.101 -1.256", "O 0.620 -1.714 -1.708", "O -2.146 0.092 -0.141", "N -1.923 -0.832 -2.980", "O 1.407 -0.632 1.735", "O -0.582 -2.030 0.937", "O 1.705 2.011 3.024", "H 0.878 1.487 -1.403", "H 1.599 4.033 1.118", "H -1.242 0.902 0.876", "H 3.744 0.943 -0.070", "H 1.048 -0.858 -1.463", "H -2.566 0.683 -0.786", "H -0.869 1.115 2.416", "H -2.940 -0.706 -3.024", "H -1.669 -1.524 -3.693", "H 0.603 -1.190 1.417", "H -1.490 0.056 -3.251", "H 2.205 -1.134 1.499", "H -1.295 -1.959 1.591", "H -2.344 -3.714 -0.505", "H 2.127 1.299 3.529"], "the products' complex": ["O -0.965 1.782 3.467", "Sn -0.625 2.049 1.465", "O 1.221 1.191 1.535", "O -2.071 0.707 1.021", "O -0.226 2.222 -0.562", "Sn 0.563 -1.727 -1.402", "O 1.709 -1.586 -3.069", "O -1.024 -2.731 -2.187", "O 1.911 -0.257 -0.448", "N -0.554 -1.707 0.491", "O -0.441 0.140 -1.946", "O 1.663 -3.245 -0.619", "O -0.891 4.045 1.504", "H -0.755 2.922 -0.974", "H 1.385 0.783 2.400", "H -2.579 0.479 1.817", "H -0.457 2.415 3.997", "H -0.875 -2.921 -3.126", "H 2.776 -0.644 -0.236", "H -1.166 -2.528 0.532", "H -1.159 4.328 2.394", "H 0.078 -1.760 1.295", "H -0.353 1.001 -1.352", "H 1.623 0.299 0.369", "H -1.388 0.004 -2.111", "H 2.302 -3.577 -1.268", "H 1.445 -0.823 -3.606", "H -1.148 -0.862 0.620"]}, "run_times": ["search by a learned potential (OrbMol-v2) plus a model of solvation (28 atoms): 726 s on 32 vCPUs (Intel Xeon).", "convergence of saddles, with the descents to their ends, by B3LYP-D4 in C-PCM water, in PySCF, 4 runs (28 atoms): 859 to 1,223 s each on 16 vCPUs (AMD EPYC, Intel Xeon).", "relaxation of the lowest candidates by B3LYP-D4 in C-PCM water, in PySCF, 3 runs (28 atoms): 541 to 677 s each on 16 vCPUs (AMD EPYC, Intel Xeon).", "search by a learned potential (OrbMol-v2) plus a model of solvation, 5 runs (13 to 28 atoms): 112 to 1,940 s each on 16 vCPUs (AMD EPYC).", "vibrations by B3LYP-D4 in C-PCM water, in PySCF, 5 runs (28 atoms): 732 to 1,012 s each on 32 vCPUs (AMD EPYC).", "def2-TZVPD single points in PySCF, in four functionals in SMD water, and in ωB97M-V also in C-PCM and a vacuum, 7 runs (28 atoms): 795 to 1,308 s each on 8 vCPUs (AMD EPYC, Intel Xeon).", "relaxation of the lowest candidates by B3LYP-D4 in C-PCM water, in PySCF (15 atoms): 288 s on 8 vCPUs (AMD EPYC).", "vibrations by B3LYP-D4 in C-PCM water, in PySCF (15 atoms): 254 s on 16 vCPUs (AMD EPYC).", "relaxation of the lowest candidates by B3LYP-D4 in C-PCM water, in PySCF, 4 runs (4 to 13 atoms): 19 to 120 s each on 4 vCPUs (AMD EPYC, Intel Xeon).", "vibrations by B3LYP-D4 in C-PCM water, in PySCF, 4 runs (4 to 13 atoms): 12 to 175 s each on 4 vCPUs (AMD EPYC, Intel Xeon).", "search by a learned potential (OrbMol-v2) plus a model of solvation, 3 runs (4 to 10 atoms): 14 to 267 s each on 4 vCPUs (AMD EPYC).", "def2-TZVPD single points in PySCF, in four functionals in SMD water, and in ωB97M-V also in C-PCM and a vacuum, 5 runs (4 to 15 atoms): 14 to 378 s each on 4 vCPUs (AMD EPYC)."]}